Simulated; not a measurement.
{"formula": "ScSbSe3", "space_group": "R3m", "property": "point defect", "of": {"defect": "Sc vacancy"}, "method": {"name": "HSE06 supercell at one k-point, with the atoms held where r²SCAN+rVV10 left them after a search in PBEsol, and corrected for its size", "program": "VASP 6.6.1, with our DFT code for the band gap and the permittivities, and pydefect 0.10.1 for the correction"}, "notes": ["Charges from +1 to −3 were calculated, in a supercell of 50 atoms whose images lie 10.4 Å apart. There, at one mean-value k-point, away from Γ, VASP relaxed 24 defect structures with PBEsol, and then, with r²SCAN+rVV10, the best at each charge that the defect held. A relaxation stops, often at its first step in the second functional, once it is predicted to gain under 4 meV more in the first or 8 meV in the second, and that gain is counted. One that runs out of steps may have up to 50 meV left. The size correction (after Kumagai and Oba) uses a static permittivity of 12 to 53 by axis.", "At a charge of −1 or above, the vacancy's holes can bond the anions around it in many ways. So further starting structures brought those anions together, or moved one towards the empty site. The most promising new structures, if any, were also relaxed in r²SCAN+rVV10, and count where it finds them clearly lower. A still lower one isn't ruled out.", "Only the nearest neighbours are listed, so longer bonds may be left out.", "The remaining notes are on the crystal's structure and ground state.", "Without spin–orbit coupling, a narrow gap in r²SCAN+rVV10 of a compound of Sb, Te, Hg or Tl can be too wide as well as too narrow.", "With spin–orbit coupling a gap in r²SCAN+rVV10 is usually too narrow, so it needn't be nearer the real one than the gap without."], "caution": "Some of these results are doubtful; see the notes after them.", "values": {"host_band_gap_eV": 1.24, "further_charges_may_be_stable": true}, "structure": {"cell": {"a": 3.935, "c": 28.501}, "sites": [["Sc", "3a", 0, 0, 0], ["Sb", "3a", 0, 0, 0.2031], ["Se", "3a", 0, 0, 0.38], ["Se", "3a", 0, 0, 0.6077], ["Se", "3a", 0, 0, 0.8157]], "relaxed_in": "r²SCAN+rVV10", "starting_structure": "a calculated one, made by putting other elements into a structure from the Materials Project or the Crystallography Open Database and relaxing it with the learned potential PET-OMat"}, "ground_state": {"method": "r²SCAN+rVV10", "program": "our DFT code", "energy_above_hull_meV_per_atom": 41, "magnetic_order": "none"}, "notes_on_the_results": {"notes": ["VASP then ran HSE06 on three of the defect's structures and on the perfect cell, with the atoms held. Those are the states that were stable in r²SCAN or might become so, and the hybrid hasn't tested any other charge. The valence-band top is the perfect cell's highest level, moved by r²SCAN's step from its k-point to the true top, and the gap of 1.2 eV is HSE06's by our DFT code. These values leave out spin–orbit coupling, which narrows the ground state's gap by 0.26 eV.", "As the Fermi level rises through the gap, the defect's charge goes from +1 to −3. (+1/−3) lies 0.21 eV above the valence-band top and 1.03 eV below the conduction-band bottom. It takes more than one electron at once (negative U), and there the charge 0 lies 0.48 eV higher by a hydrogen-like estimate, −1 lies 0.28 eV higher by a hydrogen-like estimate and −2 lies 0.12 eV higher by a hydrogen-like estimate.", "Counting from the valence-band top, the study from r²SCAN+rVV10's energies, in the same gap, has (0/−1) shallow, about 0.01 eV from the valence-band top by a hydrogen-like model; (−1/−2) shallow, about 0.04 eV from the valence-band top by a hydrogen-like model; (−2/−3) shallow, about 0.09 eV from the valence-band top by a hydrogen-like model.", "At a charge of −3, its 6 nearest Se (at first 2.63 to 2.83 Å away) move about 0.05 Å outwards. At a charge of +1, one Se atom nearby moves 2.4 Å, into the empty site, and then has 2 Se at 2.42 Å.", "In HSE06 some of the charge is in a band at a charge of −2, so that state is left out.", "The study in r²SCAN has these doubts, which the hybrid hasn't tested. With the Fermi level at the valence-band top, Sb on Sc's site and a distant vacancy of Sb together cost 1.7 eV less, so there this vacancy may turn into such a pair.", "A charge of 0, −1 or −2 came out stable in r²SCAN, and here its energy is only an estimate, so the level that skips it may be false.", "The remaining notes are on the crystal's structure and ground state.", "Another structure of this formula, one from Alexandria in space group P2_1/m, lies 14 meV per atom below the crystal."], "on_the_method": {"known_error": "This sort of defect wasn't checked systematically, but donors' levels deeper than 0.1 eV were 0.3 eV from measured ones on average, and anion vacancies' 0.5 eV."}}, "run_times": {"this_property": ["Our DFT code, r²SCAN single point, 2 runs (5 atoms): 6 s (100 k-points) and 7 s (392 k-points) on 4 vCPUs (AMD EPYC).", "Our DFT code, r²SCAN single point with band energies, 4 runs (5 atoms, 100 k-points): from 7 s (bands at 60 k-points) to 9 s (bands at 19 k-points) on 4 vCPUs (AMD EPYC), summing to 31 s.", "Our DFT code, HSE06 single point with band energies (5 atoms, 121 k-points, bands at 3 k-points): 56 s on 16 vCPUs (AMD EPYC).", "Our DFT code, r²SCAN single point with band energies (5 atoms, 169 k-points, bands at 4 k-points): 7 s on 4 vCPUs (AMD EPYC).", "Our DFT code, r²SCAN DFPT Γ-point phonons, permittivity and Born charges with their ground state (5 atoms, 242 k-points, further k-points of its own for the field's response): 38 s on 16 vCPUs (AMD EPYC).", "pydefect, finite-size charge corrections, 31 runs: 2 to 4 s each on 4 vCPUs, summing to 68 s.", "Its runs, timed or not, include those on the perfect crystal, and the semilocal search for the defect's structures."]}}